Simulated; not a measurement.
{"formula": "Nb4Ru5Zn", "space_group": "P4/mmm", "property": "optical response and colour of a metal", "method": {"name": "r²SCAN", "program": "dft", "known_error": "In our tests on 21 metals, its reflectance near 633 nm missed the measured one by 4 percentage points in the median, but by 19 to 28 in copper, TiN and AuAl₂, and in an earlier test by 38 in VN."}, "notes": ["The spectrum is that of independent particles, without local fields or spin–orbit coupling. The free electrons' damping isn't calculated, but taken as 0.1 eV. The transitions between bands are smeared by 0.1 eV, and their lifetimes, which would smooth peaks and dips, are left out.", "A reflectance is a flat surface's at normal incidence, and the colour is that of its mirror reflection in daylight. They and ε are means over polarisations. The film is free-standing and has that mean ε, and the sunlight is AM1.5G. The sphere is far smaller than the wavelength, and a value for a range is a mean over photon energy.", "These are the figures of the magnetic order that is given, and can change much with that order. The plasma energy and colour can be far off if the moments are false.", "The lowest plasmon is taken as the first energy at which ε₁ rises through zero with an ε₂ under 2, or under 5 if that zero is sharp. The strongest peak of energy loss can lie far higher. Over 8 eV ε₁ often grazes zero, so the plasmon can be many eV wide, and another zero could have counted. Its energy hasn't been tested against measurement.", "The remaining notes are on the crystal's structure and ground state.", "r²SCAN can give a metal moments that are too large, or that the real one lacks, and can choose the wrong order."], "caution": "The crystal's structure or ground state is in some doubt; see the notes after the results.", "values": {"unscreened_plasma_energy_of_free_electrons_eV": 3.81, "least_unscreened_plasma_energy_over_polarisations_eV": 1.68, "polarisation_of_plasmon_and_onset": "across c", "lowest_plasmon_eV": 13.76, "interband_onset_eV": null, "reflectance_percent": {"450 nm": 60, "550 nm": 57, "633 nm": 56, "650 nm": 56}, "permittivity_at_633_nm": {"ε1": 14, "ε2": 31}, "interband_ε2": {"0.5 eV": 78, "0.75 eV": 55, "1 eV": 32, "1.25 eV": 26, "1.5 eV": 26, "2 eV": 31, "3 eV": 29, "5 eV": 16}, "colour_CIELAB": {"L*": 80, "a*": 1, "b*": -3, "C*": 3}, "sunlight_absorbed_by_an_opaque_piece_percent": 41, "daylight_through_a_10_nm_film_percent": 13, "width_of_hyperbolic_range_eV": 0.0, "absorption_of_a_small_sphere_in_water_um2_per_um3": {"400 to 700 nm": 7.3, "700 to 1350 nm": 4.2}, "mean_interband_ε2_from_800_to_2500_nm": 40}, "structure": {"cell": {"a": 3.159, "c": 15.371}, "sites": [["Nb", "2g", 0, 0, 0.1027], ["Nb", "2g", 0, 0, 0.3118], ["Ru", "1c", 0.5, 0.5, 0], ["Ru", "2h", 0.5, 0.5, 0.2047], ["Ru", "2h", 0.5, 0.5, 0.4027], ["Zn", "1b", 0, 0, 0.5]], "relaxed_in": "r²SCAN", "starting_structure": "a calculated one from the Alexandria database"}, "ground_state": {"method": "r²SCAN", "program": "dft", "energy_above_hull_meV_per_atom": 55, "magnetic_order": "ferromagnetic", "kind_of_order_is_decided_in_this_method": false}, "notes_on_the_results": {"notes": ["The free electrons' plasma energy is 3.81 eV (4.5 across c and 1.7 along c). The plasmon is given for light polarised across c, where the crystal conducts best. That polarisation's ε₁ first rises through zero at 1.12 eV, but with an ε₂ of 25 that is too damped to count as a plasmon. The lowest zero that is sharp, or has little loss, is the plasmon at 13.76 eV.", "Up to 8 eV, the mean ε₂ of the transitions between bands has a local peak of 34 at 2.6 eV. For light polarised across c, the ε₂ of the transitions between bands is already over 1 at 0.3 eV, the lowest energy that is looked at, so no onset is given. A clear window, in which it stays under 1 just above the plasmon, is looked for only where the plasmon lies under 5 eV.", "The absorption of a small sphere of it in water has no strong, clear peak between 0.5 and 5 eV, but rises to 32 μm² per μm³ by 5 eV. The sphere's plasmon needs ε₁ near −3.5 and a small ε₂.", "From 0.3 eV, the lowest energy that is looked at, to 0.78 eV, ε₁ is negative for one polarisation and positive for another, and that is the widest of several such stretches. But to count as hyperbolic it has to be larger in size than ε₂ in both, and no such range is 0.05 eV wide. Within that stretch it comes nearest at 0.44 eV, where ε is −103 + 108i across c and 54 + 94i along c.", "The remaining notes are on the crystal's structure and ground state.", "The magnetic order is undecided, since the lowest states are too close to rank with confidence.", "The ground state leaves out spin–orbit coupling, which is strong on Ru, and can change or remove the moments, and with them the order and any gap."]}, "run_times": {"this_property": ["r²SCAN single point with independent-particle optics (10 atoms, 576 k-points, 288-point k-mesh for the optics, 167 bands, k·p interpolation between the k-points, spin-polarised): 6.0 min on 4 vCPUs (AMD EPYC)."]}}